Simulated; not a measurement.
{"material": "amorphous Si₅₁B₂₇Na₂₂ oxide", "nominal_atomic_percent": {"B": 10.65, "Na": 8.68, "O": 60.55, "Si": 20.12}, "how_its_cells_were_made": "The learned potential PET-MAD-S 1.6 cooled 6 melts of about 100 atoms (starting temperature 3900 to 4500 K) at 110 to 120 K/ps, with its pressure corrected to DFT's, to 45% of their starting temperature, and then to 300 K in a few ps. VASP, in r²SCAN+rVV10 without spin, then relaxed each glass's atoms and volume at 0 K. Springs kept the hot anions from pairing. So fast a quench leaves more disorder than a real glass has, and the composition may really crystallise or unmix.", "cell": "Number 1 of 6. One cell's values scatter about the glass's.", "atoms_in_the_cell": {"B": 11, "Na": 9, "O": 61, "Si": 20}, "structure": {"method": "A learned potential's quench, last relaxed in r²SCAN+rVV10 by our DFT code.", "cubic_cell_side_angstrom": 11.004, "positions_angstrom": {"B": [[6.56, 10.38, 1.06], [7.4, 9.11, 4.94], [9.01, 4.93, 10.97], [9.62, 2.35, 3.05], [8.58, 2.74, 5.23], [3.81, 7.87, 6.99], [6.69, 5.82, 3.28], [9.69, 6.82, 9.51], [6.11, 8.86, 7.1], [4.98, 4.64, 4.6], [3.08, 3.4, 3.56]], "Na": [[6.3, 6.15, 8.39], [5.09, 0.17, 6.32], [9.4, 10.2, 6.29], [3.3, 2.57, 9.27], [7.14, 7.71, 0.74], [2.92, 5.03, 6.53], [3.7, 5.95, 9.66], [3.47, 5.94, 1.57], [0.42, 4.46, 3.56]], "O": [[2.38, 10.85, 3.24], [10.0, 10.52, 9.29], [2.14, 3.33, 4.71], [4.02, 6.69, 7.53], [5.68, 9.52, 1.82], [9.44, 3.08, 4.2], [7.97, 4.43, 0.66], [9.69, 1.56, 10.98], [10.28, 8.0, 9.84], [7.26, 2.97, 5.13], [10.39, 7.0, 3.61], [3.03, 4.29, 10.86], [8.01, 6.16, 3.32], [6.06, 2.06, 7.29], [0.46, 8.86, 5.09], [10.32, 3.02, 2.09], [4.99, 3.9, 5.76], [9.1, 2.2, 6.38], [3.96, 4.59, 3.73], [1.48, 9.49, 9.75], [2.3, 3.65, 2.35], [6.34, 8.53, 8.44], [7.93, 10.35, 4.35], [5.62, 2.22, 9.91], [0.62, 1.76, 6.17], [8.95, 6.22, 10.5], [7.95, 1.16, 9.02], [10.82, 4.15, 7.09], [5.71, 3.42, 1.19], [6.05, 5.51, 4.42], [8.52, 8.15, 5.06], [10.17, 4.21, 10.79], [4.88, 10.83, 4.05], [9.35, 5.72, 5.64], [6.3, 8.56, 4.21], [10.03, 9.61, 2.98], [7.08, 9.44, 6.36], [5.62, 10.99, 8.59], [1.15, 2.47, 0.29], [0.67, 6.58, 6.54], [2.68, 7.36, 10.98], [3.05, 0.96, 5.54], [1.31, 8.44, 2.61], [7.92, 10.22, 1.6], [6.11, 5.81, 2.04], [3.86, 2.18, 3.41], [9.22, 1.09, 2.93], [4.09, 9.24, 9.73], [3.66, 1.88, 0.64], [2.56, 8.4, 6.63], [5.86, 5.69, 10.51], [3.79, 8.6, 3.2], [6.61, 9.76, 10.71], [0.11, 9.0, 7.55], [6.11, 0.76, 1.05], [2.64, 2.98, 7.33], [4.84, 8.77, 6.61], [2.82, 9.83, 0.93], [10.44, 1.97, 8.55], [7.16, 4.47, 7.4], [9.7, 6.28, 8.26]], "Si": [[5.22, 9.37, 3.34], [8.99, 6.76, 4.44], [6.42, 3.47, 6.49], [1.0, 8.19, 6.46], [2.58, 9.43, 2.46], [10.6, 2.8, 0.5], [0.02, 9.26, 9.16], [3.52, 0.73, 3.99], [10.34, 5.68, 6.92], [0.02, 8.5, 3.56], [2.57, 3.14, 0.82], [5.63, 9.61, 9.47], [9.5, 1.03, 9.48], [6.36, 4.83, 0.71], [2.76, 8.87, 10.62], [8.71, 10.56, 2.94], [6.39, 1.42, 8.74], [2.18, 2.29, 6.0], [5.29, 2.01, 0.52], [10.53, 2.55, 7.06]]}}, "density": {"method": "The volume that VASP's r²SCAN+rVV10 gave after the learned potential's quench.", "known_error": "It was 4% from the measured density (root mean square) in 45 oxide glasses and dense films.", "g_per_cm3": 2.32}, "thermal_conductivity": {"method": "Calculated by the harmonic theory of Allen and Feldman, in r²SCAN+rVV10 without spin, by our plane-wave PAW DFT code. That relaxed the cell's atoms again at its volume, to 0.003 eV/Å, and found its force constants by perturbation theory, at 500 eV and Γ. They were interpolated to 4×4×4 wavevectors, with the long-ranged forces of the Born charges. A mode's diffusivity sums its couplings to the others by the heat flux, and we gave that sum's delta function a Gaussian's standard deviation of 1.5 meV, which is four spacings of the lower half of the modes. The modes have Bose–Einstein statistics, and the structure is frozen at every temperature. Anharmonicity, the long free paths of sound waves, any electrons' heat and a film's interfaces are left out.", "known_error": "It usually reads low, and it failed its check on films. For about 55 bulk oxide glasses at room temperature, it gave a median 0.8 of the measured value, and 0.65 to 1.1 for eight in ten. About a quarter of those were measured as diffusivities, which we multiplied by our own heat capacities. For 19 oxide and nitride films the median was 0.8 too, but that range was 0.5 to 1.6, and it predicted the changes between one laboratory's films no better than assuming none. In–Zn and In–Ga–Zn oxides read 0.45 to 0.75, and no oxide of Hf or Zr could be checked. Other temperatures are nearly unchecked, and the cold values can be much lower still, as Si₃N₄'s was at 100 K.", "at_300_k_w_per_m_k": 0.82, "along_x_y_and_z_at_300_k_w_per_m_k": [0.894, 0.702, 0.865], "by_temperature_w_per_m_k": {"100 K": 0.416, "150 K": 0.571, "200 K": 0.68, "250 K": 0.76, "300 K": 0.82, "400 K": 0.905, "500 K": 0.959, "600 K": 0.996}}, "dielectric_response": {"method": "Perturbation theory in r²SCAN+rVV10 by our DFT code, on a shifted 2×2×2 mesh, with the ions' part from the harmonic modes at Γ. One soft mode can dominate that part in a cell.", "known_error": "These weren't themselves checked against measurements. In 356 oxide cells both constants were a median 2% above those of a method in VASP, whose static constant erred by about 25% against measured oxides. That one was 1.6 to 1.8 times too high for five of nine films with much La or Zr, and only 0.4 to 0.6 of the four highest measured constants, those of Nb₂O₅, SrTa₂O₆, LaLuO₃ and a bismuth borate.", "electronic_dielectric_constant": 2.24, "static_dielectric_constant": 5.35, "mean_born_charges_e": {"B": 2.28, "Na": 1.08, "O": -1.61, "Si": 3.17}}, "run_times": ["r²SCAN+rVV10 relaxation, perturbation theory with a field and Allen–Feldman sums in our DFT code (101 atoms): 454 s on 16 vCPUs (AMD EPYC)."]}